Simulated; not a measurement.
{"formula": "Cs3NpO2Cl4", "space_group": "C2/c", "property": "magnetic ground state among collinear orders", "method": {"name": "r²SCAN+U (U = 1 eV on Np)", "program": "dft", "known_error": "Our tests don't give its error for the magnetic order of a compound of Np or Pu, and it can choose the wrong order, or give one to a crystal that really has none."}, "notes": ["The moments are spins alone, and a site's is that within a sphere whose radius is about 0.4 of its atom's shortest bond.", "The values with spin–orbit coupling rest on a further run, with no atom moved and the spins started along c. All the others leave it out.", "The moments on neptunium are the spins alone, without the orbital moment, which opposes the spin and is usually as large or larger. The real moments on neptunium, and their order, may be quite different, or they may vanish.", "This is the lowest state found from nine collinear starts.", "With spin–orbit coupling a gap in r²SCAN+U is usually too narrow, so it needn't be nearer the real one than the gap without."], "caution": "Some of these results are doubtful; see the notes after them.", "structure": {"cell": {"a": 15.743, "b": 7.305, "c": 12.835, "beta": 117.74}, "sites": [["Cs", "4e", 0, 0.0799, 0.25], ["Cs", "8f", 0.1521, 0.3126, 0.6286], ["Np", "4c", 0.25, 0.25, 0], ["O", "8f", 0.198, 0.1105, 0.8671], ["Cl", "8f", 0.0956, 0.1798, 0.0443], ["Cl", "8f", 0.1559, 0.4444, 0.367]], "relaxed_in": "r²SCAN+U (U = 1 eV on Np)", "starting_structure": "a measured one from the Crystallography Open Database"}, "values": {"magnetic_order": "ferromagnetic", "kind_of_order_is_decided_in_this_method": false, "net_moment_μB_per_formula_unit": 2.0, "magnetisation_T": 0.071, "site_moments_μB": {"Np": 1.55, "O": -0.08}, "with_spin_orbit": {"sizes_of_spin_moments_μB": {"Np": 1.46}, "net_spin_moment_μB_per_formula_unit": 1.9}, "without_it_on_the_same_k_points": {"sizes_of_spin_moments_μB": {"Np": 1.55}, "net_spin_moment_μB_per_formula_unit": 2.0}}, "ground_state": {"method": "r²SCAN+U", "program": "dft", "energy_above_hull_meV_per_atom": 0}, "notes_on_the_results": {"notes": ["The magnetic order is undecided, since the lowest states are too close to rank with confidence. One of them has opposed spins and no net moment, and the values are for another. The spins lie 7.3 Å or more apart and hardly couple, so they would be paramagnetic at all but the lowest temperatures.", "The electrons with a U may settle in several states, and this is the lowest that a search found in this cell."]}}